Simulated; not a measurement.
{"formula": "Sr2ZnIn", "space_group": "Fm-3m", "property": "optical response and colour of a metal", "method": {"name": "r²SCAN", "program": "dft", "known_error": "In our tests on 21 metals, its reflectance near 633 nm missed the measured one by 4 percentage points in the median, but by 19 to 28 in copper, TiN and AuAl₂, and in an earlier test by 38 in VN."}, "notes": ["The spectrum is that of independent particles, without local fields or spin–orbit coupling. The free electrons' damping isn't calculated, but taken as 0.1 eV. The transitions between bands are smeared by 0.1 eV, and their lifetimes, which would smooth peaks and dips, are left out.", "A reflectance is a flat surface's at normal incidence, and the colour is that of its mirror reflection in daylight. They and ε are means over polarisations. The film is free-standing and has that mean ε, and the sunlight is AM1.5G. The sphere is far smaller than the wavelength, and a value for a range is a mean over photon energy. The dip is the lowest clear local minimum from 390 to 750 nm, and its place is only rough.", "The lowest plasmon is taken as the first energy at which ε₁ rises through zero with an ε₂ under 2, or under 5 if that zero is sharp. The strongest peak of energy loss can lie far higher."], "structure": {"cell": {"a": 7.975}, "sites": [["Sr", "8c", 0.25, 0.25, 0.25], ["Zn", "4a", 0, 0, 0], ["In", "4b", 0.5, 0.5, 0.5]], "relaxed_in": "r²SCAN", "starting_structure": "a calculated one from the Alexandria database"}, "values": {"unscreened_plasma_energy_of_free_electrons_eV": 4.67, "lowest_plasmon_eV": 7.37, "interband_onset_eV": null, "reflectance_percent": {"450 nm": 68, "550 nm": 60, "633 nm": 55, "650 nm": 55}, "permittivity_at_633_nm": {"ε1": -4.3, "ε2": 15}, "dip_in_reflectance": {"wavelength_nm": 660, "reflectance_percent": 55}, "interband_ε2": {"0.5 eV": 31, "0.75 eV": 24, "1 eV": 16, "1.25 eV": 17, "1.5 eV": 13, "2 eV": 14, "3 eV": 4.4, "5 eV": 5.9}, "plasmonic_quality_−ε1/ε2_at_633_nm": 0.29, "colour_CIELAB": {"L*": 82, "a*": -1, "b*": -6, "C*": 6}, "sunlight_absorbed_by_an_opaque_piece_percent": 36, "daylight_through_a_10_nm_film_percent": 31, "absorption_of_a_small_sphere_in_water_um2_per_um3": {"400 to 700 nm": 29, "700 to 1350 nm": 8.2}, "mean_interband_ε2_from_800_to_2500_nm": 20}, "ground_state": {"method": "r²SCAN", "program": "dft", "energy_above_hull_meV_per_atom": 40, "magnetic_order": "none"}, "notes_on_the_results": {"notes": ["The mean ε₁ first rises through zero at 4.45 eV, but with an ε₂ of 3.8 that is too damped to count as a plasmon. With such a loss a zero counts only if its width is under a fifth of its energy, and this one's width is 3.73 eV. The lowest zero that is sharp, or has little loss, is the plasmon at 7.37 eV.", "Up to 8 eV, the mean ε₂ of the transitions between bands has a local peak of 5.9 at 5.0 eV. It is already over 1 at 0.3 eV, the lowest energy that is looked at, so no onset is given. A clear window, in which it stays under 1 just above the plasmon, is looked for only where the plasmon lies under 5 eV.", "Between 0.5 and 5 eV, a small sphere of it in water absorbs with its most prominent peak at 3.60 eV, where its cross-section for each volume is 101 μm² per μm³ and ε is −2.3 + 3.3i. The sphere's plasmon needs ε₁ near −3.5 and a small ε₂."]}, "run_times": {"this_property": ["r²SCAN single point with independent-particle optics (4 atoms, 8×8×8 k-mesh, 68 bands, k·p interpolation between the k-points): 22 s on 4 vCPUs (AMD EPYC)."]}}